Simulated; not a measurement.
{"molecule": "As(NCO)3", "what": "The cross section and rate for the ionisation of tris(isocyanato)arsine by electrons, with its polarisability, in the gas", "formula": "C3AsN3O3", "ligands": {"NCO": "isocyanato"}, "about": "Each species is calculated as one molecule in vacuum, in its lowest form found. Molecules are chosen to fill series, and some have never been made.", "series": ["The ions of M(NCO)3, in the gas", "The ions of AsX3, in the gas", "The ions of AsH₃₋ₙ(NCO)ₙ, in the gas", "The ions of AsMe₃₋ₙ(NCO)ₙ, in the gas", "The ions of AsCl₃₋ₙ(NCO)ₙ, in the gas"], "method": {"structure": "The lowest form found of the neutral, a singlet, from starts that the learned potential OrbMol-v2 proposed. It was relaxed in ωB97X-D3(BJ), in PySCF.", "cross_section": "The binary-encounter-Bethe (BEB) model of Kim and Rudd (Phys. Rev. A 50, 3954), a formula with no fitted constant, on the binding and kinetic energies of Hartree–Fock orbitals from PySCF 2.15.1. Those are in def2-TZVP. The level with the largest share (97%) of the orbital that ωB97X-D3(BJ)'s ion lacks is moved to ωB97M-V's vertical ionisation energy, as is any that lies above that, and the others keep Hartree–Fock's energies, which are often too deep. The rates depend strongly on those levels, so they're rougher than the peak. It's the total over all the ions that a collision gives, but leaves out excitation followed by autoionisation. Orbitals of like energies are listed together. Atoms beyond Ne have that basis uncontracted, and SBKJC core potentials, after Huo and Kim (Chem. Phys. Lett. 319, 576). Ionisation from those cores is left out.", "on_G₀W₀'s_levels": "The same sum, on ωB97X-D3(BJ)'s orbitals in that basis, with their binding energies from PySCF's G₀W₀ (density-fitted, by analytic continuation), and with no level moved. Each estimates a band of the photoelectron spectrum, without spin–orbit coupling, though beyond about 20 eV a real band often breaks up into satellites. Levels that DFT puts deeper than 40 eV only keep DFT's energies, and are marked so. A level's make-up is Löwdin's, in the free atoms' orbitals.", "dipole_and_polarisability": "ωB97M-V without its VV10 term, in PySCF, with all electrons in x2c-TZVPPall and diffuse functions. The polarisability is the electronic part alone, from the dipole in small static fields."}, "checks_against_measurements": ["On 13 measured peak cross sections of main-group molecules (etchants, CO2 and halides of Si, Ga, Ge and Sn), BEB on Hartree–Fock's levels is off by a mean of 1.54 Å² (20.6%), and it misses the limits that were set beforehand (20% in values, 50% in their differences, and 85% of those with the right sign). Its mean signed error is -9.8%, and its largest is 3.71 Å². Its differences between related molecules are 38% off, and 10 of the 11 that are clearly not zero have the right sign. On those 13, BEB on G₀W₀'s levels is off by 22.7%, and misses the limits too. On 7 more (alcohols, oxides of nitrogen and C2H2), which are too few to judge, the two are off by 12.5% and 20.6%, or 16.1% and 19.5% with a rough value for SiMe4.", "The rates, and the cross sections away from the peak, aren't checked.", "On 240 measured photoelectron bands up to 20 eV, of 50 small closed-shell molecules with no metal (matched in order), G₀W₀ is off by a mean of 0.24 eV (1.6%) and at most 1.0 eV, which passes the limit of 3% that was set beforehand. On 58 measured first bands of closed shells, many with heavy atoms, G₀W₀ is off by a mean of 0.15 eV (1.3%) and at most 0.5 eV, which passes the limit of 3% that was set beforehand. Radicals' aren't checked.", "On 16 measured polarisabilities (of hydrides, halides, three metallocenes and OsO4), ωB97M-V is off by a mean of 0.31 Å³ (3.6%), which passes the limit of 6% that was set beforehand, as do its trends. It had no case like this one, so this counts as unchecked."], "vertical_ionisation_energy_eV": {"ωB97M-V": 10.59, "PBE0-D3(BJ)": 10.37, "r²SCAN-D4": 10.14, "B2GP-PLYP-D3(BJ)": 10.53, "CCSD(T)": 10.63}, "Hartree–Fock_orbitals_[binding_eV,kinetic_eV,electrons]": [[11.4, 38.1, 2, "moved to the ionisation energy"], [12.3, 52.4, 2], [12.7, 51.5, 2], [13.2, 50.1, 2], [13.6, 51.1, 2], [13.9, 50.2, 2], [15.4, 41.4, 2], [18.1, 49.5, 6], [18.4, 45.2, 6], [19.8, 54.1, 4], [20.5, 70.8, 2], [21.2, 62.5, 4], [25.9, 33.0, 2], [34.5, 58.9, 4], [35.4, 52.7, 2], [40.6, 75.3, 6], [310.9, 435.9, 6], [424.7, 601.8, 6], [561.5, 794.4, 6]], "BEB_cross_section_Å²": {"12 eV": 0.148, "15 eV": 0.964, "20 eV": 3.08, "30 eV": 7.64, "50 eV": 12.2, "70 eV": 13.8, "100 eV": 14.2, "200 eV": 12.2, "500 eV": 7.55, "1000 eV": 4.68}, "its_peak": {"eV": 93, "Å²": 14.2}, "BEB_rate_coefficient_for_Maxwellian_electrons_m³_per_s": {"kT = 2 eV": {"value": 1.4e-16, "with_the_methods'_highest_and_lowest_ionisation_energies": [1.4e-16, 1.6e-16]}, "kT = 3 eV": {"value": 1.4e-15, "with_the_methods'_highest_and_lowest_ionisation_energies": [1.4e-15, 1.6e-15]}, "kT = 5 eV": {"value": 1.2e-14, "with_the_methods'_highest_and_lowest_ionisation_energies": [1.2e-14, 1.2e-14]}, "kT = 10 eV": {"value": 7.4e-14, "with_the_methods'_highest_and_lowest_ionisation_energies": [7.4e-14, 7.6e-14]}}, "on_G₀W₀'s_levels": {"G₀W₀_levels_[binding_eV,kinetic_eV,electrons,make-up]": [[10.8, 43.3, 2, "39% N 2p, 21% As 4p"], [11.3, 55.8, 2, "60% N 2p, 35% O 2p"], [11.7, 54.7, 2, "60% N 2p, 35% O 2p"], [12.1, 53.3, 2, "58% N 2p, 40% O 2p"], [12.4, 54.1, 2, "52% N 2p, 35% O 2p"], [12.7, 53.0, 2, "54% N 2p, 38% O 2p"], [14.1, 41.9, 2, "27% O 2p, 25% As 4p"], [16.2, 50.1, 6, "43% O 2p, 33% C 2p"], [16.6, 45.2, 6, "37% O 2p, 35% C 2p"], [17.6, 62.4, 4, "54% O 2p"], [18.0, 72.1, 2, "67% O 2p, 22% O 2s"], [18.6, 53.8, 4, "40% N 2p"], [23.1, 33.1, 2, "50% N 2p, 35% As 4s"], [29.3, 60.4, 4, "46% N 2s, 26% C 2p"], [29.9, 52.2, 2, "45% N 2s, 25% C 2p"], [34.6, 76.5, 6, "55% O 2s"], [284.0, 435.2, 6, "99% C 1s", "DFT's"], [393.3, 601.3, 6, "100% N 1s", "DFT's"], [524.8, 793.7, 6, "100% O 1s", "DFT's"]], "BEB_cross_section_Å²": {"12 eV": 0.18, "15 eV": 1.38, "20 eV": 4.29, "30 eV": 9.5, "50 eV": 14.6, "70 eV": 16.2, "100 eV": 16.5, "200 eV": 13.9, "500 eV": 8.55, "1000 eV": 5.28}, "its_peak": {"eV": 88, "Å²": 16.6}, "BEB_rate_coefficient_for_Maxwellian_electrons_m³_per_s": {"kT = 2 eV": 1.9e-16, "kT = 3 eV": 2e-15, "kT = 5 eV": 1.5e-14, "kT = 10 eV": 9.3e-14}, "agreement": "Its first level, at 10.80 eV, is 2% above ωB97M-V's vertical ionisation energy. Its peak is 16% above that on Hartree–Fock's levels, and its rate at kT = 3 eV is 37% above theirs."}, "in_ωB97M-V": {"dipole_moment_D": 2.14, "mean_polarisability_Å³": 13.9}, "atoms_in_ωB97X-D3(BJ)_Å": "As 0.000 0.000 0.000; O 2.086 2.174 -2.433; C 1.268 1.832 -1.682; N 0.383 1.554 -0.905; O -0.336 0.334 3.842; C -0.406 0.558 2.704; N -0.518 0.863 1.539; O -3.431 1.287 -1.029; C -2.551 0.555 -0.849; N -1.675 -0.273 -0.695", "run_times": ["ωB97X-D3(BJ) relaxations of a neutral species, with its vibrations, and its single points in four functionals and with spin–orbit coupling, and its ions at that structure, its Hartree–Fock orbitals and its dipole in small fields, in PySCF (10 atoms): 1,416 s on 8 vCPUs (AMD EPYC).", "ωB97X-D3(BJ) single points of a neutral and its cation, with the neutral's Hartree–Fock orbitals and G0W0 levels, in PySCF (10 atoms): 108 s on 8 vCPUs (Intel Xeon)."]}